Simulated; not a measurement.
{"formula": "Fe2TaAl", "space_group": "Fm-3m", "property": "orbital make-up of the electronic states", "method": {"name": "r²SCAN, with Löwdin's projections of the states", "program": "our DFT code", "known_error": "In our tests on 61 crystals, our DFT code and VASP agreed within 0.05 eV on a centre and 1 point on a share nine times in ten, but another choice of orbitals often changes a share by 10 to 60% of itself, and typically moves a centre by 0.1 eV, or by 0.3 for an early metal's d and 0.7 for a metal's p."}, "notes": ["Our DFT code projects the states on free atoms' orbitals, made orthogonal by Löwdin's method, and our own script averages over energy, so counts and shares are approximate.", "A shell's centre is the mean energy of the middle 80% of its filled states, over all its element's atoms, and its marks are the means around their 10% and 90% points. Its count includes its share of the bonds, so a formally empty shell has one too.", "Energies are from the valence-band top, and states are counted down to −12 eV, or −17 for Ta 5d and Al 3p. A shell may have gaps between its marks, so its centre is a mean and needn't be a level. Weight in a distant band can pull a mark far out, and the centre too.", "The shares of the highest filled and the lowest empty state are means over any states that are degenerate with them. Those within 0.3 eV can differ, since a flatter band nearby can outweigh that state.", "The rest of the states lies in shells that aren't named, such as most elements' outer s, or in no orbital, as between the atoms. Most metals' empty p shells aren't projected on, so their neighbours' counts and shares take in part of that weight.", "These states are calculated without spin–orbit coupling, which would split Ta 5d.", "The remaining notes are on the crystal's structure and ground state.", "In an intermetallic compound, boride, carbide or silicide of a transition metal, the gap in r²SCAN can be too wide as well as too narrow."], "structure": {"cell": {"a": 5.865}, "sites": [["Fe", "8c", 0.25, 0.25, 0.25], ["Ta", "4a", 0, 0, 0], ["Al", "4b", 0.5, 0.5, 0.5]], "relaxed_in": "r²SCAN", "starting_structure": "a calculated one from the Open Quantum Materials Database"}, "values": {"filled_shells": {"Fe 3d": {"electrons_per_atom": 7.0, "centre_eV": -1.68, "lower_mark_eV": -3.5, "upper_mark_eV": -0.6}, "Ta 5d": {"electrons_per_atom": 4.0, "centre_eV": -2.95, "lower_mark_eV": -5.4, "upper_mark_eV": -1.5}, "Al 3p": {"electrons_per_atom": 2.5, "centre_eV": -3.45, "lower_mark_eV": -6.1, "upper_mark_eV": -1.2}}, "shares_within_0.3_eV_of_the_valence_band_top_percent": {"Fe 3d": 80, "Ta 5d": 10, "Al 3p": 5, "the rest": 5}, "shares_within_0.3_eV_of_the_conduction_band_bottom_percent": {"Fe 3d": 89, "Ta 5d": 6, "Al 3p": 3, "the rest": 1}, "shares_of_the_highest_filled_state_percent": {"Fe 3d": 75, "Ta 5d": 19, "the rest": 6}, "shares_of_the_lowest_empty_state_percent": {"Fe 3d": 100}}, "ground_state": {"method": "r²SCAN", "program": "our DFT code", "energy_above_hull_meV_per_atom": 0, "magnetic_order": "none"}, "run_times": {"this_property": ["Our DFT code, r²SCAN single point with density of states (4 atoms, 9×9×9 k-mesh, 16×16×16 k-mesh for the density of states): 6 s on 4 vCPUs (AMD EPYC)."]}}